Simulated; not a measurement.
{"formula": "ScIn2CrS6", "space_group": "R3", "property": "a calculation that gave no result", "of": {"calculation": "a switching path"}, "method": {"name": "a switching path, for the crystal as relaxed in r²SCAN", "program": "The DFT code for the ground state"}, "notes": ["The remaining notes are on the crystal's structure and ground state.", "r²SCAN can choose the wrong magnetic order, or give one to a crystal that really has none."], "caution": "The crystal's structure or ground state is in some doubt; see the notes after the results.", "structure": {"cell": {"a": 6.423, "c": 17.28}, "sites": [["Sc", "3a", 0, 0, 0], ["In", "3a", 0, 0, 0.2007], ["In", "3a", 0, 0, 0.7067], ["Cr", "3a", 0, 0, 0.5037], ["S", "9b", 0.0037, 0.6345, 0.7622], ["S", "9b", 0.0156, 0.3033, 0.5916]], "relaxed_in": "r²SCAN", "starting_structure": "a calculated one from the Alexandria database"}, "ground_state": {"method": "r²SCAN", "program": "dft", "energy_above_hull_meV_per_atom": 54, "magnetic_order": "antiferromagnetic"}, "notes_on_the_results": {"notes": ["The polarisation would be the change from a reference, a non-polar structure halfway to the reversed crystal, and each near one that DFT was given couldn't be relaxed, or changed too far as it relaxed. The search went on to far references, which take a large shear, or a shift of over 1.2 Å for some atom or 0.56 Å as a root mean square. A far one, in space group P-1, lies 294 meV per atom above the crystal. It gives no polarisation, since it came out with no gap, or one under 0.15 eV, which in a magnet may be a failing of the calculation. A far one, in space group P-1, lies 294 meV per atom above the crystal. It gives no polarisation, since it came out with no gap, or one under 0.15 eV, which in a magnet may be a failing of the calculation. Of three far references that were found, DFT was given only the two that a learned potential, PET-OMat, chose after relaxing each itself. No value here is the potential's.", "The remaining notes are on the crystal's structure and ground state.", "Without a U, the gap in r²SCAN of a compound with moments on an open d shell can be several times too narrow."]}, "run_times": {"this_calculation": ["r²SCAN relaxation, 5 runs (20 atoms, spin-polarised): from 19 s (60 k-points, 4 steps) to 65 s (24 k-points, 20 steps) on 16 vCPUs, summing to 2.8 min.", "r²SCAN single point, 3 runs (20 atoms, spin-polarised): from 18 s (96 k-points) to 21 s (90 k-points) on 16 vCPUs (AMD EPYC), summing to 58 s.", "The learned potential PET-OMat, screening of polarisation-switching paths (20 atoms, 3 paths): 17 s on 4 vCPUs (Intel Xeon).", "r²SCAN single point with band energies, 8 runs (20 atoms, 90 k-points, spin-polarised): from 21 s (bands at 21 k-points) to 41 s (bands at 184 k-points) on 16 vCPUs, summing to 3.9 min.", "Together these used 2.1 vCPU-hours."]}}